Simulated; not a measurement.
{"subject": "Diffusion of one Cl adatom on Zr(0001)", "series": ["Adatoms on Zr(0001), in which the adatom changes", "Cl adatoms on metals' close-packed faces, in which the substrate's metal changes"], "substrate": "The cell has Zr₆₄ and one adatom, in 12.74 × 12.74 Å at 60°, and is 22.8 Å high. It was cut from the hcp crystal (a = 3.185 Å in PBEsol, and r²SCAN+rVV10's c/a of 1.589), with close-packed rows along x, and its lowest 32 atoms are held. The clean slab was relaxed in each semilocal method, also from one random shake, which found nothing lower by over 0.02 eV. No other reconstruction was tried, whatever the real face does.", "method": {"PBEsol": "Plane-wave PAW in the DFT code, with a cutoff of 420 eV (the middle of a smooth one), 3 × 3 k-points centred on Γ, Gaussian smearing of 0.15 eV extrapolated to zero, and a dipole correction. Sites and saddles were run without spin, unless a test of each found a lower magnetic state. Each site and saddle is converged to 0.03 eV/Å on DFT's own forces, and each saddle's DFT curvature along its path is negative or nearly zero, unless a doubt says otherwise. Forces had an SCF tolerance of 1e-6 eV an atom, which is looser than the default. Each energy had the default, and the program's search for lower electronic states. In a magnetic slab that search keeps the order of the slab's moments.", "r²SCAN+rVV10": "Converged in the same way at its own lattice constant (+1.5%), with a cutoff of 450 eV. Its points began at PBEsol's, and it had no search of its own for other sites or paths.", "RPBE": "Converged in the same way at its own lattice constant (+2.4%), with a cutoff of 420 eV. Its points began at PBEsol's, and it had no search of its own for other sites or paths.", "search": "The learned potential PET-MAD-S v1.6.0 and then PET-OMAD-S v1.0.0, corrected to this case's 15 PBEsol points, proposed the structures. From 6 unlike places it found 2 sites and traced 1 path between sites. Exchange with the surface's atoms isn't covered. Every energy here is DFT's, but which sites a saddle joins, and the stability of each point in other directions, rest on that corrected potential.", "left_out": "The energies have no zero-point or thermal part, and no spin–orbit coupling. The cell is neutral, and the surface has no defects but those named."}, "known_errors": ["Against 87 measured barriers on flat faces, mostly of metals, r²SCAN+rVV10's median error is 26% (0.08 eV), more often too high than too low, which misses our mark of 20%. Between cases that share an adatom or a substrate and differ by over 0.1 eV, it has the right order in 169 of 186 pairs, with a mean error of 47% of the mean difference. The measurements have errors too, and those of different laboratories sometimes differ severalfold. On the 67 that all three have, the median errors are 25% in r²SCAN+rVV10, 26% in PBEsol and 19% in RPBE.", "Against 26 measured adsorption energies of metal atoms, nearly all on metals, r²SCAN+rVV10's median error is 26% (0.53 eV; always guessing the measured median gives 15%), and it binds too strongly in 21. That misses our mark of 10%.", "A harder search from other starts, begun on another potential, was made for 24 random cases of this sort. It changed none of 31 barriers by over 0.03 eV, and 2 more had a value in only one of the searches. Rearranged structures are only met by chance, and it met one over 0.1 eV below the usual search's lowest in 1 of those cases. In one its lowest site was 1.6 eV (20%) higher.", "In 15 random cases on flat metals, two more layers with a finer k-mesh and more vacuum changed barriers by a mean of 0.01 eV (2% of their mean size) and at most 0.03 eV, and adsorption energies by a mean of 0.04 eV (1% or less of their mean size) and at most 0.14 eV. In 1 case the larger cell gave no barrier. In one more the two cells' lowest sites were unlike structures, 2.8 eV apart.", "In 11 random cases on flat metals, a wider cell changed barriers by a mean of 0.01 eV (3% of their mean size) and at most 0.07 eV, and adsorption energies by a mean of 0.04 eV (1% of their mean size) and at most 0.11 eV. In one more the two cells' lowest sites were unlike structures, 1.1 eV apart."], "meanings": "An adsorption energy is from the clean slab and the free atom, and is negative where the atom binds. A barrier for hopping is the highest saddle on the lowest route that was found from the adatom's lowest site to a copy of it, less that site's energy. A structure counts as rearranged, and not as a site, if an atom of the slab has left its place, or if the adatom lies over 2 Å below where it would touch the slab from above (by covalent radii).", "doubts": ["Some of these results are doubtful; see the notes after them."], "energies_eV": {"barrier for hopping, in the easiest direction": {"PBEsol": 0.137, "r²SCAN+rVV10": 0.255, "RPBE": 0.16}, "adsorption energy": {"PBEsol": -5.29, "r²SCAN+rVV10": -5.34, "RPBE": -4.675}}, "agreement_between_methods": ["The barrier for hopping spans 0.118 eV among these 3 methods, or 64% of their mean size.", "The adsorption energy spans 0.665 eV among these 3 methods, or 13% of their mean size.", "They agree on the sign of each energy that more than one of them gives."], "rates_per_second": {"about": "At 25, 100, 250 and 400 °C, for crossing one copy of that saddle from the site that its barrier counts from, by transition-state theory with no tunnelling or recrossing. Every method takes PBEsol's prefactors, which treat the adatom alone, on a held slab, as a quantum harmonic oscillator. The prefactors haven't been checked against measurements, and an error of 0.1 eV in a barrier changes a rate 49-fold at 25 °C and 5.6-fold at 400 °C.", "hopping, in the easiest direction": {"prefactor": "2.9e12, 2.9e12, 2.9e12, 2.9e12 (from vibrations of 4.1, 4.1 and 6.4 THz at the site, and 5.6 and 6.7 THz across the saddle)", "note": "The barrier is under 3 kT from 400 °C in PBEsol and RPBE. The motion is then no longer by separate hops, and the rate is only a scale.", "PBEsol": "1.4e10, 4.0e10, 1.4e11, 2.7e11", "r²SCAN+rVV10": "1.4e8, 1.0e9, 1.0e10, 3.5e10", "RPBE": "5.6e9, 2.0e10, 8.2e10, 1.8e11", "fastest_over_slowest": "99, 39, 14, 7.6"}}, "routes_in_PBEsol": {"barrier for hopping, in the easiest direction": "Routes of this height span the whole plane. On the corrected potential one of them has 2 moves, of 1.8 and 1.8 Å, and advances by (1.6, -2.8) Å."}, "sites_and_saddles_in_PBEsol": {"lowest site": {"place": "an fcc hollow (above no atom of the second layer)", "nearest_neighbours_A": "3 Zr at 2.63", "height_over_the_clean_slab's_outermost_atom_A": 1.81, "most_displaced_atom_of_the_slab": "Zr, by 0.11 Å", "adatom's_Hirshfeld_moment_muB": 0.0, "change_in_the_work_function_eV": -0.05, "atoms_around_the_adatom_A": "Cl 0.00 0.00 0.00; Zr 0.00 -1.94 -1.77; Zr -1.68 0.97 -1.77; Zr 1.68 0.97 -1.77; Zr 3.24 -1.87 -1.83; Zr 0.00 3.74 -1.83; Zr -3.24 -1.87 -1.83"}, "saddle of the hop": {"energy_over_the_lowest_site_eV": 0.137, "place": "a bridge", "nearest_neighbours_A": "2 Zr at 2.56", "height_over_the_clean_slab's_outermost_atom_A": 1.79, "most_displaced_atom_of_the_slab": "Zr, by 0.19 Å", "adatom's_Hirshfeld_moment_muB": 0.0, "change_in_the_work_function_eV": -0.06, "adatom's_rough_share_of_the_motion_along_the_path": 0.9, "atoms_around_the_adatom_A": "Cl 0.00 0.00 0.00; Zr 0.94 1.50 -1.85; Zr -0.83 -1.56 -1.85; Zr 2.35 -1.35 -1.63; Zr -2.37 1.37 -1.69; Zr 0.83 -0.48 -4.14"}, "other site 1": {"energy_over_the_lowest_site_eV": 0.008, "place": "an hcp hollow (above an atom of the second layer)", "nearest_neighbours_A": "3 Zr at 2.63", "height_over_the_clean_slab's_outermost_atom_A": 1.98, "most_displaced_atom_of_the_slab": "Zr, by 0.16 Å", "adatom's_Hirshfeld_moment_muB": 0.0, "change_in_the_work_function_eV": -0.06, "atoms_around_the_adatom_A": "Cl 0.00 0.00 0.00; Zr 1.62 -0.94 -1.85; Zr 0.00 1.87 -1.85; Zr -1.62 -0.94 -1.85; Zr 0.00 -3.66 -2.08; Zr 3.17 1.83 -2.08; Zr -3.17 1.83 -2.08; Zr 0.00 0.00 -4.24"}}, "clean_surface": {"work_function_eV": {"PBEsol": 4.28, "r²SCAN+rVV10": 4.06, "RPBE": 4.03}, "top_layer's_d_band_centre_from_the_Fermi_level_eV": {"PBEsol": {"Zr": 1.35}}, "largest_Hirshfeld_moment_of_an_atom_muB": {"PBEsol": 0.0, "r²SCAN+rVV10": 1.06, "RPBE": 0.62}}, "free_atom": {"moment_muB": {"PBEsol": 1.0, "r²SCAN+rVV10": 1.0, "RPBE": 1.0}}, "notes_on_the_results": {"doubts": ["For the lowest site, saddle of the hop, other site 1 and clean slab, the program warned in RPBE that it couldn't confirm the electronic state as the lowest.", "The clean slab is magnetic in r²SCAN+rVV10 (up to 1.06 μB on an atom) and RPBE (up to 0.62 μB on an atom), but not in PBEsol. That magnetism may be an error of the functional, which its values then carry."]}, "run_times": ["r²SCAN+rVV10 relaxation of a bulk metal in the DFT code (2 atoms): 15 s on 8 vCPUs (AMD EPYC).", "r²SCAN+rVV10 relaxation of a clean slab (64 atoms): 4,417 s on 16 vCPUs (AMD EPYC).", "PBEsol relaxation of a bulk metal in the DFT code (2 atoms): 10 s on 8 vCPUs (AMD EPYC).", "PBEsol relaxation of a clean slab, 2 runs (64 atoms): 70 to 541 s each on 16 vCPUs (AMD EPYC).", "search for sites and paths on the learned potential PET-MAD-S v1.6.0 (65 atoms): 74 s on 8 vCPUs (Intel Xeon).", "PBEsol single points that steer the search in the DFT code, 2 runs (65 atoms): 10 to 19 s each on one H100.", "search for sites and paths on the learned potential PET-OMAD-S v1.0.0, corrected to the DFT points so far, 2 runs (65 atoms): 73 to 82 s each on 8 vCPUs (Intel Xeon).", "PBEsol points that settle a minimum, and its search for lower states, in the DFT code, 2 runs (65 atoms): 40 s each on one H100.", "PBEsol points that settle a saddle, and its search for lower states, in the DFT code (65 atoms): 34 s on one H100.", "PBEsol single point of a clean slab, with the search for lower states, in the DFT code (64 atoms): 431 s on 16 vCPUs (AMD EPYC).", "PBEsol states of a free atom in the DFT code (1 atoms): 29 s on 8 vCPUs (AMD EPYC).", "PBEsol single points for the adatom's vibrations in the DFT code, 2 runs (65 atoms): 21 to 22 s each on one H100.", "r²SCAN+rVV10 single point of a clean slab, with the search for lower states, in the DFT code (64 atoms): 990 s on 16 vCPUs (AMD EPYC).", "r²SCAN+rVV10 states of a free atom in the DFT code (1 atoms): 175 s on 8 vCPUs (AMD EPYC).", "r²SCAN+rVV10 points that settle a minimum, and its search for lower states, in the DFT code, 2 runs (65 atoms): 79 to 83 s each on one H100.", "r²SCAN+rVV10 points that settle a saddle, and its search for lower states, in the DFT code (65 atoms): 72 s on one H100.", "RPBE relaxation of a bulk metal in the DFT code (2 atoms): 9 s on 8 vCPUs (AMD EPYC).", "RPBE relaxation of a clean slab, 2 runs (64 atoms): 153 to 916 s each on 16 vCPUs (Intel Xeon).", "RPBE single point of a clean slab, with the search for lower states, in the DFT code (64 atoms): 1,692 s on 16 vCPUs (Intel Xeon).", "RPBE states of a free atom in the DFT code (1 atoms): 31 s on 8 vCPUs (AMD EPYC).", "RPBE points that settle a minimum, and its search for lower states, in the DFT code, 2 runs (65 atoms): 39 to 47 s each on one H100.", "RPBE points that settle a saddle, and its search for lower states, in the DFT code (65 atoms): 52 s on one H100."]}